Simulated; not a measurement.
{"formula": "C11H12ClNO3", "space_group": "P-1", "property": "Bader charges", "method": {"name": "r²SCAN+rVV10, with Bader's analysis of the density", "program": "our DFT code", "known_error": "In our tests on over 100 crystals, our DFT code's and VASP's mean charges of an element differed by 0.01 e in the median, and by about 0.3 e at most, in perchlorates, where our DFT code's match a calculation with all the electrons."}, "notes": ["Sites are numbered by element in the order of the structure's list, and are given only where an element's atoms differ by 0.05 e or more.", "A Bader charge is not an oxidation state: in a salt it's usually smaller, and in an alloy it also counts how the atoms share the space.", "Our own script averages the atoms' charges, and gives any maximum of the density on a bond between two like atoms of a non-metal or metalloid to those atoms.", "The remaining notes are on the crystal's structure and ground state.", "In a crystal of molecules, the gap in r²SCAN+rVV10 was typically 35 to 45% narrower than by G₀W₀ in our tests."], "values": {"mean_charges_e": {"C": 0.12, "H": 0.06, "O": -0.71, "N": 0.35, "Cl": -0.33}, "charges_of_unlike_sites_e": {"C1": 0.01, "C2": -0.02, "C3": 0.0, "C4": 0.0, "C5": 0.22, "C6": 0.01, "C7": 0.53, "C8": 0.0, "C9": 0.0, "C10": 0.49, "C11": 0.11, "H1": 0.04, "H2": 0.12, "H3": 0.05, "H4": 0.08, "H5": 0.05, "H6": 0.05, "H7": 0.07, "H8": 0.07, "H9": 0.03, "H10": 0.11, "H11": 0.01, "H12": 0.06, "O1": -1.12, "O2": -0.49, "O3": -0.52}, "mean_basin_volumes_Å3": {"C": 8.9, "H": 6.3, "O": 15.3, "N": 7.1, "Cl": 30.3}}, "structure": {"cell": {"a": 6.731, "b": 8.732, "c": 9.447, "alpha": 74.4, "beta": 83.33, "gamma": 82.62}, "sites": [["C", "2i", 0.0331, 0.1956, 0.4733], ["C", "2i", 0.0837, 0.2988, 0.6781], ["C", "2i", 0.1071, 0.6172, 0.3308], ["C", "2i", 0.1526, 0.2058, 0.5796], ["C", "2i", 0.1571, 0.7205, 0.5321], ["C", "2i", 0.1986, 0.1506, 0.9239], ["C", "2i", 0.213, 0.3024, 0.7959], ["C", "2i", 0.2286, 0.6264, 0.436], ["C", "2i", 0.258, 0.3136, 0.0917], ["C", "2i", 0.2718, 0.4537, 0.9554], ["C", "2i", 0.3228, 0.1616, 0.0439], ["H", "2i", 0.0408, 0.144, 0.9666], ["H", "2i", 0.0849, 0.1251, 0.3956], ["H", "2i", 0.1027, 0.3129, 0.1407], ["H", "2i", 0.1591, 0.5427, 0.2565], ["H", "2i", 0.2178, 0.5666, 0.9824], ["H", "2i", 0.25, 0.0454, 0.8828], ["H", "2i", 0.3016, 0.1412, 0.5861], ["H", "2i", 0.3543, 0.3244, 0.1731], ["H", "2i", 0.371, 0.3068, 0.7496], ["H", "2i", 0.3757, 0.5604, 0.444], ["H", "2i", 0.428, 0.4601, 0.9066], ["H", "2i", 0.4828, 0.1549, 0.0065], ["O", "2i", 0.1494, 0.4413, 0.8466], ["O", "2i", 0.2209, 0.8102, 0.7296], ["O", "2i", 0.4559, 0.6589, 0.6415], ["N", "2i", 0.2857, 0.7304, 0.6421], ["Cl", "2i", 0.2997, 0.9874, 0.2002]], "relaxed_in": "r²SCAN+rVV10", "starting_structure": "a measured one from the Crystallography Open Database"}, "ground_state": {"method": "r²SCAN+rVV10", "program": "our DFT code", "energy_above_hull_meV_per_atom": 343, "magnetic_order": "none"}, "notes_on_the_results": {"notes": ["The basins leave out 3% of the cell, where the density is under 0.001 electrons per bohr³."]}, "run_times": {"this_property": ["Our DFT code, r²SCAN+rVV10 single point with Bader charges (56 atoms, 80 k-points): 19 s on 16 vCPUs (AMD EPYC)."]}}